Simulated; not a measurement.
{"formula": "Ag6CrF12", "space_group": "R-3", "property": "lattice thermal conductivity", "of": {"temperature_K": 600}, "method": {"name": "the phonons' Boltzmann equation with three-phonon, four-phonon and isotope scattering but none by electrons or spins, and wave-like tunnelling between branches, on forces from r²SCAN", "program": "The DFT code, phono3py 4.13 and FourPhonon 1.3, with our own scripts for the force constants", "known_error": "In our tests near 300 K, some in PBEsol, crystals that were too anharmonic for this method or had imaginary modes came out at 0.3 to 4 times the measured value."}, "notes": ["The crystal is taken as perfectly ordered, and any mixing of its elements on one kind of site, as in a solid solution, would usually lower the conductivity, and greatly if their masses differ widely.", "An element's sites are numbered in the order in which the structure lists them.", "The supercells' electrons are smeared by 0.2 eV, which weakens any anomaly that comes from the Fermi surface.", "Wavevectors q are in the reciprocal axes of the conventional cell. After ≡ comes the shortest equivalent one.", "The remaining notes are on the crystal's structure and ground state.", "Without a U, r²SCAN can turn an insulating oxide or halide with moments into a metal.", "r²SCAN can give a metal moments that are too large, or that the real one lacks, and can choose the wrong order."], "caution": "Some of these results are doubtful; see the notes after them.", "structure": {"cell": {"a": 9.935, "c": 9.559}, "sites": [["Ag", "18f", 0.0439, 0.2529, 0.6555], ["Cr", "3a", 0, 0, 0], ["F", "18f", 0.02, 0.2286, 0.3974], ["F", "18f", 0.0451, 0.176, 0.8921]], "relaxed_in": "r²SCAN", "starting_structure": "a calculated one from the Alexandria database"}, "values": {"conductivity_W_per_m_K": null}, "ground_state": {"method": "r²SCAN", "program": "dft", "energy_above_hull_meV_per_atom": 0, "magnetic_order": "ferrimagnetic"}, "notes_on_the_results": {"notes": ["The conductivity isn't settled, since in displacements as large as thermal motion's at 600 K the cubic forces are 38.9% of the harmonic ones, and we trust force constants of the lattice at rest only up to 30%. The fitted force constants give no imaginary phonon.", "Its phonons' widths are on average 45.1% of their frequencies, counting none as over 100%, where we trust this perturbation theory only up to 8%. Without four-phonon scattering, whose calculated rates are unsure once they are so high, the mean width would be 23.6%. The solution itself came to 0.60 W/(m K), as a mean over directions. That and the figures below may be far off, and count as no values. In our tests, crystals that were too anharmonic mostly came out at 0.4 to 0.9 times their measured conductivities, but CuI at 4 times. The force constants were fitted to the forces in 74 randomly displaced supercells, without the long-range forces of Born charges, which need a gap.", "By direction, the solution came to 0.64 W/(m K) in the plane of a and b, and 0.50 along c.", "The forces are those of the ferrimagnetic state that was calculated, at 0 K. Heat that the spins carry is left out, and so is their scattering of phonons. That scattering would lower the lattice's part, above all where the spins are disordered. In r²SCAN the crystal has no gap, or one of under 0.1 eV. Heat that electrons carry, which is most of a good metal's, is left out, and so is their scattering of phonons. In our test, InAs, InSb and black phosphorus, whose calculated gaps are under 0.1 eV, came within 13% of their measured conductivities. Cu, TiC and θ-TaN came within 15% of the lattice's part in published calculations that have that scattering, but W was 4 times as high. Al was about 2 to 3.5 times as high as published even without it. TiN, HfN, TaC and NbC, which were checked for their high values, were 4 to 9 times as high as published lattice parts.", "The heat capacity is 2.81 MJ/(m³ K). In displacements as large as classical thermal motion's, the cubic forces are 39% of the harmonic ones. The strongest bonds set that figure, which says little of a loosely held atom. Over all the modes, most of which carry little heat, the phonons' widths are on average 45.1% of their frequencies, and would be 23.6% without four-phonon scattering. Four-phonon collisions make 46% of the scattering of those that carry the heat.", "Half of the heat is carried by phonons below 29 cm⁻¹, and nine tenths below 133, in a spectrum that reaches 522 and whose widest gap runs from 444 to 503. Half is carried by free paths of over 1.3 nm, in modes that hold 0.62% of the heat capacity. Half is carried by phonons that are faster than 1.3 km/s, and half by those that live longer than 0.70 ps. These medians follow whichever modes still carry the heat, so more scattering can raise them.", "By frequency, in steps of 25 cm⁻¹ from zero, the shares of the heat are 33, 37, 9, 7, 3, 2, 1, 0, 1 and 1%, with 5% above 250. By branch, counted from the lowest at each wavevector, the first 6 carry 21, 24, 22, 3, 3 and 2%, and the other 51 together 26%.", "These are the 8 modes with the largest shares of the heat on this mesh of 375 wavevectors, each with its number of equivalent wavevectors, its frequency, speed and lifetime, and their joint share: branch 3 at q = (1/5, 0, 0), ×6, 29 cm⁻¹, 3.5 km/s, 1.4 ps, 9.4%; branch 2 at q = (1/5, 0, 0), ×6, 12 cm⁻¹, 1.5 km/s, 4.2 ps, 5.2%; branch 1 at q = (1/5, 0, 0), ×6, 10 cm⁻¹, 1.4 km/s, 4.6 ps, 4.6%; branch 3 at q = (0, 0, 1/5), ×2, 27 cm⁻¹, 3.8 km/s, 1.3 ps, 3.3%; branch 3 at q = (1/5, 0, 1/5), ×6, 37 cm⁻¹, 3.2 km/s, 0.72 ps, 3.3%; branch 3 at q = (0, 1/5, 1/5), ×6, 39 cm⁻¹, 3.4 km/s, 0.60 ps, 3.2%; branch 1 at q = (1/5, 0, 1/5), ×6, 14 cm⁻¹, 1.4 km/s, 2.6 ps, 2.2%; branch 1 at q = (0, 1/5, 1/5), ×6, 15 cm⁻¹, 1.4 km/s, 2.3 ps, 1.9%. The modes nearest Γ also stand for the longer waves that the mesh misses, so their shares, and those of the lowest frequencies, depend on the mesh. The four-phonon rates are sampled at random, so the lifetime and share of a mode that is scattered mostly that way can be far off.", "It would be 14% higher without four-phonon scattering, the same with one isotope of each element, and the same by relaxation times. Tunnelling between modes gives 86% of it, or 0.51 W/(m K), which is left out of the shares of the heat above. Our own correction for the longest sound waves, which phono3py's mesh samples poorly, gives 2% of the conductivity. In grains of 100 nm, whose walls scatter every phonon, it is 0.59 W/(m K), or 98% as much. That includes 0.51 W/(m K) of tunnelling, which was calculated again with the walls' scattering added to the modes' widths. Of the heat in those grains, tunnelling aside, half is carried below 31 cm⁻¹ and nine tenths below 136, and the lowest three branches carry 66%. With tunnelling, the conductivity within such a grain is 0.64 W/(m K) along a, 0.64 along b and 0.50 along c. Tunnelling isn't calculated again for the mean values without four-phonon scattering and with one isotope of each element, but is held at 0.51 W/(m K).", "By the fitted force constants, the lowest optical mode at Γ is 53 cm⁻¹, moving the atoms mostly perpendicular to c, with 69% of its kinetic energy on Ag and 31% on F (24% on F1); and the lowest mode of the waves that double the cell, at q = (0, 0, 3/2) ≡ (0, 1, 1/2), is 32 cm⁻¹, with 51% of its kinetic energy on F (37% on F1 and 14% on F2) and 43% on Ag. Under 40 cm⁻¹ the fit can be off by tens of cm⁻¹, and can hide a weak instability. A mode can be low because its atoms are heavy, so these shares needn't show which atom is held most loosely.", "At 600 K its phonons are strongly damped. Heat then also shifts their frequencies, which is left out, and can change the value by a third or more.", "A separate calculation of its harmonic spectrum, by frozen waves, found no imaginary mode at its own wavevectors.", "The remaining notes are on the crystal's structure and ground state.", "A non-collinear magnetic order, of which none was calculated, is likely to be lower."]}, "run_times": {"this_property": ["Drawing of randomly displaced supercells: 2 s on 4 vCPUs (Intel Xeon).", "r²SCAN single point, 78 runs (spin-polarised): from 44 s (57 atoms, 18 k-points) to 6.3 min (95 atoms, 36 k-points) on 16 vCPUs, summing to 2.5 h.", "phono3py and FourPhonon, phonon Boltzmann transport with three-phonon scattering and randomly sampled four-phonon processes, after a fit of force constants to given forces (19 atoms, 375 three-phonon q-points): 2.5 min on 16 vCPUs (Intel Xeon).", "Together these used 41 vCPU-hours."]}}